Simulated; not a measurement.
{"formula": "In4SbAs3", "space_group": "P-43m", "property": "core-level binding energy in X-ray photoemission", "of": {"line": "In 3d5/2"}, "method": {"name": "HSE06 without the valence electrons' spin–orbit coupling, with a core electron taken out of one atom in a supercell of 32 atoms, and the valence electrons relaxed (ΔSCF)", "program": "The DFT code for the core holes in HSE06, with its own PAW data, and the DFT code for the rest", "known_error": "In our tests without moments, this calculation in HSE06 put 15 measured lines of elements past Ti too low by 0.4 to 2.8 eV, so only differences between one element's crystals should be set against measurements. None of those tests took the electron out of a crystal that is treated as having no gap, as is done here."}, "notes": ["The energies are the calculation's own, with no measured line to set their scale. In the supercell, the DFT code's search for a lower state of the electrons was off. Satellites, vibrations and surfaces are left out."], "caution": "The crystal's structure or ground state is in some doubt; see the notes after the results.", "values": {"binding_energy_from_the_fermi_level_eV": 441.45, "counted_from": "the Fermi level"}, "structure": {"cell": {"a": 6.195}, "sites": [["In", "4e", 0.2582, 0.2582, 0.2582], ["Sb", "1a", 0, 0, 0], ["As", "3c", 0, 0.5, 0.5]], "relaxed_in": "r²SCAN+rVV10", "starting_structure": "an ordered model of a disordered alloy, made by putting other elements into a structure from the Materials Project or the Crystallography Open Database and relaxing it with the learned potential PET-OMat"}, "ground_state": {"method": "r²SCAN+rVV10", "program": "dft", "energy_above_hull_meV_per_atom": 18, "magnetic_order": "none"}, "notes_on_the_results": {"notes": ["The same calculation in plain r²SCAN gives 443.90 eV. Part of that difference is the core's own, and alike in all of the element's crystals.", "In rigid bands the hole's electron would lie 1.28 eV above the Fermi level on average, so it was taken out of the supercell. The charged supercell's potential is aligned by the far atoms, with no other correction for its images. The crystal may not screen that charge fully, which would leave the energy a little too low. We haven't tested the supercell's size in HSE06. In HSE06 its levels on this calculation's k-points leave a gap of 0.2 eV. The Fermi level's place within it is set by the smearing, so an energy that is counted from it is uncertain by up to that much.", "With the hole, the DFT code held the valence electrons' net moment at zero.", "The DFT code warns that the energy may depend on the supercell's size.", "The remaining notes are on the crystal's structure and ground state.", "The ground state's bands, in r²SCAN+rVV10, touch or overlap only slightly, and that functional can close a real gap."]}, "run_times": {"this_property": ["HSE06 single point (8 atoms, 108 k-points): 33 s on 16 vCPUs (AMD EPYC).", "r²SCAN+rVV10 single point (8 atoms, 108 k-points): 8 s on 4 vCPUs (AMD EPYC).", "r²SCAN single point (8 atoms, 108 k-points): 9 s on 4 vCPUs (AMD EPYC).", "HSE06 ΔSCF core-level binding energy from a ground state and a spin-polarised core-hole run (32 atoms, 3×3×3 k-mesh): 9.2 min on 16 vCPUs (Intel Xeon).", "r²SCAN ΔSCF core-level binding energy from a ground state and a spin-polarised core-hole run (32 atoms, 3×3×3 k-mesh): 3.4 min on 16 vCPUs (Intel Xeon).", "Together these used 3.5 vCPU-hours."]}}